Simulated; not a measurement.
{"formula": "LuCuS2", "space_group": "Pnma", "property": "electronic permittivity and Born charges", "method": {"name": "HSE06 perturbation theory, with the ions held, on the structure from r²SCAN", "program": "dft", "known_error": "In our tests of HSE06 on 19 crystals without moments, the electronic permittivity was typically 2% from the measured one, and at worst 35% too low."}, "notes": ["The indices and the reflectance, at normal incidence, hold well below the gap and above the vibrations, and the polarisability is by Clausius and Mossotti's relation. A single permittivity is a mean over directions, and the single index and the reflectance follow from the mean electronic permittivity. The principal indices are listed lowest first, and the birefringence is their spread.", "Tensors have x along a and y in the plane of a and b, and a Born tensor is that of the atom at its site's listed position, with a row for each direction of the field. An element's sites are numbered in the structure's order.", "The structure's stability wasn't tested in HSE06.", "The remaining notes are on the crystal's structure and ground state.", "r²SCAN puts Cu's and Ag's filled d levels too high, so such a compound's gap is typically 0.6 to 1.1 eV too narrow, and can close."], "caution": "Some of these results are doubtful; see the notes after them.", "structure": {"cell": {"a": 13.126, "b": 3.876, "c": 6.192}, "sites": [["Lu", "4c", 0.1342, 0.25, -0.001], ["Cu", "4c", 0.4539, 0.25, 0.117], ["S", "4c", 0.2937, 0.25, 0.2626], ["S", "4c", 0.4599, 0.25, 0.7407]], "relaxed_in": "r²SCAN", "starting_structure": "a measured one from the Crystallography Open Database"}, "values": {"electronic_permittivity": 6.39, "refractive_index": 2.53, "principal_refractive_indices": [2.446, 2.567, 2.572], "birefringence": 0.126, "reflectance_below_the_gap": 0.188, "electronic_polarisability_Å3_per_formula_unit": 12.1, "electronic_permittivity_tensor": [[5.98, 0, 0], [0, 6.61, 0], [0, 0, 6.59]], "born_charges_e": [{"site": "Lu", "mean": 3.95, "tensor": [[3.88, 0, 0.23], [0, 4.24, 0], [0.34, 0, 3.74]]}, {"site": "Cu", "mean": 0.71, "tensor": [[0.62, 0, -0.01], [0, 0.82, 0], [0.02, 0, 0.68]]}, {"site": "S1", "mean": -2.35, "tensor": [[-2.47, 0, -0.99], [0, -2.39, 0], [-0.93, 0, -2.18]]}, {"site": "S2", "mean": -2.31, "tensor": [[-2.02, 0, -0.29], [0, -2.67, 0], [-0.1, 0, -2.24]]}]}, "ground_state": {"method": "r²SCAN", "program": "dft", "energy_above_hull_meV_per_atom": 0, "magnetic_order": "none"}, "notes_on_the_results": {"notes": ["Those differ slightly, which adds to the error of any difference between the runs, and can by itself fail a check.", "The field's first k-mesh was too coarse, so HSE06's response is from a finer one."]}, "run_times": {"this_property": ["HSE06 single point (16 atoms, 16 k-points): 45 s on 16 vCPUs (Intel Xeon).", "HSE06 DFPT permittivity and Born charges with their ground state (16 atoms, 16 k-points): 28 min on 16 vCPUs (Intel Xeon).", "r²SCAN DFPT permittivity and Born charges with their ground state (16 atoms, 16 k-points): 2.5 min on 16 vCPUs (Intel Xeon).", "r²SCAN DFPT permittivity and Born charges with their ground state (16 atoms, 48 k-points, further k-points of its own for the field's response): 66 s on 16 vCPUs (Intel Xeon).", "HSE06 DFPT permittivity and Born charges with their ground state (16 atoms, 64 k-points, further k-points of its own for the field's response): 9.8 min on 32 vCPUs (Intel Xeon).", "Together these used 14 vCPU-hours."]}}